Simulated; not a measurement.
{"formula": "Pt2AuZn5", "space_group": "I4/mmm", "property": "relaxed structure and formation energy", "method": {"name": "r²SCAN", "program": "our DFT code", "known_error": "On alloys and other crystals with few anions or none in our tests, it missed measured formation enthalpies by 0.05 eV per atom and volumes by 1.5% on average. Its competing phases and elements may have used any of our builds. Put on one zero, their energies agreed within 0.13 meV per atom in nine of ten, but about one magnetic run in fifty ended in another state."}, "notes": ["A learned potential took the relaxation's first steps, and DFT finished it. No distortion of lower symmetry was looked for, except any that an order of spins or orbitals brings, so the crystal may be unstable against one.", "The values with spin–orbit coupling rest on a further run, with no atom moved. All the others leave it out. In our tests on six compounds, our DFT code and VASP differed by 0.01 eV per atom on average in the coupling's effect on the formation energy.", "The hull is built from a list of measured and predicted phases of these elements, in the same method. Most of those were relaxed by a learned potential and then loosely by DFT, which in a few left the potential's cell as it was.", "In our tests the cohesive energies of 22 transition metals missed by 0.4 eV per atom on average, and a compound carries its elements' errors in proportion.", "The states at the Fermi level are averaged over about 0.1 eV.", "A label such as Zn1 counts that element's sites, in the structure's order.", "The formation energy is relative to fcc Pt, fcc Au and hcp Zn.", "Our list of phases has no other structure of this formula, so none was compared."], "values": {"formation_energy_eV_per_atom": -0.36, "energy_above_hull_meV_per_atom": 82, "cohesive_energy_eV_per_atom": 3.13, "band_gap_eV": 0.0, "states_at_fermi_level_per_eV_per_atom": 0.29, "unenhanced_sommerfeld_coefficient_mJ_per_K2_per_mol_of_atoms": 0.68, "density_g_per_cm3": 12.97, "volume_Å3_per_atom": 14.62, "magnetic_order": "none", "formation_energy_with_spin_orbit_eV_per_atom": -0.344, "band_gap_with_spin_orbit_eV": 0.0, "states_at_fermi_level_with_spin_orbit_per_eV_per_atom": 0.3, "dimensions_of_bonding": 3, "is_polar": false, "nearest_neighbours_Å": {"Pt–Zn": 2.59, "Au–Zn": 2.7}, "neighbours": {"Pt": "9 Zn (4 at 2.59, 1 at 2.68 and 4 at 2.73 Å) and 1 Au at 2.95 Å", "Au": "8 Zn at 2.70 Å and 2 Pt at 2.95 Å", "Zn1": "2 Pt at 2.68 Å and 8 Zn at 2.70 Å", "Zn2": "4 Pt (2 at 2.59 and 2 at 2.73 Å), 2 Au at 2.70 Å and 4 Zn (2 at 2.70, 1 at 2.73 and 1 at 2.90 Å)"}, "shortest_distances_of_other_pairs_Å": {"Pt–Pt": 3.23}, "lowest_mixture_of_other_formulas": [{"formula": "PtZn2", "space_group": "Cmcm", "share_of_atoms": 0.75, "formation_energy_eV_per_atom": -0.512, "structure_is_from": "Alexandria"}, {"formula": "AuZn", "space_group": "P2_13", "share_of_atoms": 0.25, "formation_energy_eV_per_atom": -0.232, "structure_is_by_analogy": true}], "energy_above_that_mixture_meV_per_atom": 82}, "structure": {"cell": {"a": 4.557, "c": 11.268}, "sites": [["Pt", "4e", 0, 0, 0.2618], ["Au", "2a", 0, 0, 0], ["Zn", "2b", 0, 0, 0.5], ["Zn", "8g", 0, 0.5, 0.1287]], "relaxed_in": "r²SCAN", "before_relaxation": {"source": "a calculated one from the Alexandria database", "space_group": "I4/mmm", "cell": {"a": 4.578, "c": 11.599}, "sites": [["Pt", "4e", 0, 0, 0.2627], ["Au", "2a", 0, 0, 0], ["Zn", "2b", 0, 0, 0.5], ["Zn", "8g", 0, 0.5, 0.1295]]}}, "notes_on_the_results": {"notes": ["The AuZn in the mixture lies 10 meV per atom below a measured form, which is in space group Pm-3m (COD 1510322).", "No lower state came from starting with parallel spins."]}, "run_times": {"relaxation_and_ground_state": ["The learned potential PET-MAD, first guess at the structure, which DFT may not use (8 atoms): 16 s on 4 vCPUs (Intel Xeon).", "Our DFT code, r²SCAN single point, 5 runs (8 atoms): from 7 s (256 k-points, light settings) to 13 s (864 k-points) on 4 vCPUs (AMD EPYC), summing to 50 s.", "Our DFT code, r²SCAN relaxation (8 atoms, 400 k-points, 5 steps): 17 s on 4 vCPUs (AMD EPYC).", "Our DFT code, r²SCAN single point with band energies (8 atoms, 400 k-points, bands at 153 k-points): 18 s on 4 vCPUs (AMD EPYC).", "Our DFT code, r²SCAN single point with density of states (8 atoms, 147 k-points, 1,176-point k-mesh for the density of states): 12 s on 4 vCPUs (AMD EPYC).", "Our DFT code, r²SCAN+SOC single point with density of states (8 atoms, 147 k-points, 1,176-point k-mesh for the density of states): 13 s on 16 vCPUs (AMD EPYC).", "Together these used 11 vCPU-minutes."]}}